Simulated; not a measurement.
{"material": "amorphous SiO₂/largely crystalline HfO₂ with an oxide layer of Sm", "family": "dipole layers between amorphous silica and largely crystalline hafnia", "design": {"dopant": "Sm", "codopant": null, "share": 50}, "added_cations_1e14_per_cm2": {"Sm": 7.26}, "method": "Learned potentials made this structure. NEP89 quenched the two films, and PET-MAD relaxed them, and then, with every mass set to 25 u, melted the middle of the stack at 5000 K, held it at 3200 K for 4.5 ps, cooled it to 1400 K in 9 ps and then to 100 K, and relaxed it. r²SCAN in our DFT code at 500 eV (PAW, Γ point, dipole correction) then relaxed it for up to 12 steps, towards 0.12 eV/Å. Atoms tagged 0 stayed where the potentials put them, and those tagged 2 moved as one body. The undoped stacks' and crystalline oxides' values were calculated beforehand in our DFT code, with the same PAW files. A threshold shift is the vacuum step of a blank, which is the same stack with a layer of HfO₂, less this stack's. The learned potential is poor for open 4f shells, so it melted Y in place of Sm, and only the DFT relaxation tells the two apart. There Sm is trivalent, with its 4f electrons held in the core, so their levels are left out of the gap.", "check_against_measurements": "This method missed its check: for six elements, differences between mean shifts were 0.32 V off, where 0.25 was allowed and predicting no change gives 0.44. That supports a large change's direction, and not its size. The other quantities are unchecked. No measured shift was compared for Sm.", "limits": "There is no silicon channel, gate metal or fixed charge, and the layer was put at the interface by hand. The potentials have no explicit long-range electrostatics. PET-MAD's energies favour large dipoles more than r²SCAN's do, so it probably exaggerates differences between layers. The slab's free faces can set its gap. The melt's height is fixed by an assumed volume for each oxide, which the added thickness mostly repeats.", "note": "This is one small glass. Its step scatters from glass to glass by 0.6 to 1.2 V, depending on the layer, so only the mean of many is a prediction. A state's shares are as our DFT code divides it among the atoms, and another division would give other shares.", "caution": "Some of these results are doubtful; see the notes after them.", "zero_of_the_shifts": "The blank only adds HfO₂ to HfO₂, which should shift nothing, yet its vacuum step lies 0.26 ± 0.05 V from that of the stack with no layer, for an unknown cause. So the zero of these shifts is unsure by about that much, and those from the blank were mostly more negative than the measured ones.", "threshold_shift_of_all_cells_V": {"mean": -0.612, "standard_error": 0.08, "cells": 127, "mean_from_the_stack_with_no_layer": -0.344}, "r2SCAN": {"vacuum_step_hafnia_less_silica_eV": -0.2, "slab_gap_eV": 4.033, "highest_filled_state_shares": {"Si": 0.0, "O": 0.95, "Hf": 0.05, "Sm": 0.0}, "lowest_empty_state_shares": {"Si": 0.08, "O": 0.6, "Hf": 0.23, "Sm": 0.09}, "threshold_shift_V": -1.942, "largest_force_left_eV_per_angstrom": 0.097, "dopants": {"Sm": {"effective_coordination_number": 5.45, "oxygen_bond_angstrom": 2.343, "share_of_its_oxygens_on_Si": 0.49, "share_of_its_oxygens_on_Hf": 0.62}}, "Si_O_Si_bridges": 42, "oxygens_on_one_Si": 13, "O_O_bonds": 0}, "structure_from_the_learned_potentials": {"cell_angstrom": [10.5, 10.5, 29.0], "elements": "Si Si O O O Si O Si Si O O Si O O Si O O O O O O Si O O Si Si Si Si O O O Si O O O O Si O Si O O O O O Si O O O Si O O Si O Si O O Si O O O Si O Si O O O O O Si O Si O Hf O Hf O O O O O O O O O Hf Hf Hf Hf O O O O O O O Hf Hf Hf O O O O O Hf Hf O O O O Hf O Hf O O O Hf O Hf Hf O Hf O O Hf O O O O Hf Hf Hf O Hf O O O O O Hf O Hf O O O O O Sm O Sm O O O Sm O Sm Sm Sm Sm O Sm O O O O", "tags": "11010011101110000100101101000010011000100000001101111100010111110011101111111111112121212122211211222122222122221212212212121221212111212111122211111111111111111111", "positions_angstrom": [[9.064, 5.838, 12.361], [6.719, 8.143, 9.066], [6.332, 1.3, 5.006], [2.805, 4.554, 12.234], [5.314, 8.679, 8.213], [4.929, 1.329, 5.86], [4.902, 1.745, 11.863], [8.005, 3.798, 10.345], [5.494, 8.667, 14.594], [9.841, 3.925, 6.733], [6.502, 3.535, 10.84], [7.065, 8.28, 12.208], [2.112, 5.073, 9.73], [1.359, 10.039, 5.252], [8.41, 9.022, 7.2], [3.289, 8.158, 5.433], [5.456, 6.79, 6.229], [8.671, 5.104, 10.965], [3.045, 9.826, 7.445], [9.927, 9.384, 6.771], [4.246, 6.384, 10.103], [8.284, 3.799, 7.194], [3.013, 2.61, 10.339], [0.071, 0.638, 13.12], [10.483, 0.13, 5.898], [0.812, 7.791, 12.753], [7.74, 1.018, 5.78], [6.879, 6.454, 6.924], [4.402, 2.863, 5.94], [0.426, 1.409, 6.768], [0.718, 3.345, 11.294], [3.821, 6.833, 6.212], [3.861, 0.31, 5.169], [7.067, 2.674, 13.26], [7.882, 6.938, 12.571], [8.003, 7.577, 6.595], [0.567, 2.962, 7.159], [3.082, 6.84, 7.69], [2.186, 3.93, 10.878], [7.867, 2.301, 6.767], [8.279, 9.181, 8.792], [9.19, 0.723, 5.026], [6.716, 6.516, 8.543], [3.444, 5.372, 5.585], [4.472, 10.071, 8.219], [1.948, 3.514, 6.585], [0.522, 3.446, 17.717], [4.139, 0.182, 9.742], [2.856, 9.693, 5.815], [10.474, 6.6, 12.058], [8.962, 2.487, 10.684], [3.38, 5.759, 8.904], [6.567, 8.237, 10.652], [0.026, 2.36, 10.185], [8.104, 3.951, 8.786], [0.556, 2.949, 8.777], [3.469, 4.04, 6.535], [4.984, 10.164, 14.555], [7.447, 10.14, 6.562], [2.362, 7.348, 13.092], [5.88, 3.02, 12.256], [2.587, 0.542, 11.982], [3.523, 3.809, 13.762], [9.136, 4.79, 13.546], [3.98, 4.497, 8.04], [5.157, 0.792, 7.393], [5.02, 4.314, 12.874], [0.467, 0.83, 10.445], [3.686, 1.24, 10.903], [7.414, 4.981, 6.499], [0.94, 0.141, 11.845], [0.869, 9.04, 11.707], [6.458, 4.045, 18.363], [2.762, 7.973, 20.294], [7.594, 1.132, 19.901], [4.662, 4.493, 19.179], [0.3, 0.856, 18.432], [4.488, 2.628, 14.524], [8.2, 9.703, 19.702], [8.871, 7.74, 17.758], [5.807, 7.796, 20.408], [9.468, 2.765, 20.296], [2.505, 9.543, 23.986], [4.239, 7.164, 18.17], [2.502, 2.859, 22.46], [0.876, 7.159, 19.783], [6.002, 8.108, 22.466], [9.59, 1.951, 16.922], [4.253, 6.704, 21.98], [6.369, 2.803, 20.122], [9.504, 9.539, 23.99], [7.752, 9.226, 22.173], [2.502, 1.483, 23.932], [9.604, 7.867, 20.382], [2.258, 1.748, 16.43], [4.255, 0.194, 23.557], [1.622, 3.719, 15.861], [0.654, 3.686, 19.703], [2.503, 6.733, 23.935], [0.753, 9.226, 22.17], [0.756, 6.706, 21.979], [10.074, 10.31, 16.353], [0.753, 3.976, 22.167], [6.003, 2.86, 22.46], [7.754, 0.192, 23.558], [2.5, 4.291, 23.987], [7.751, 6.706, 21.979], [10.362, 3.109, 15.314], [4.252, 1.455, 21.976], [7.753, 5.443, 23.559], [0.755, 1.454, 21.974], [9.503, 2.859, 22.46], [7.094, 6.014, 18.568], [6.004, 4.288, 23.989], [8.378, 1.472, 15.187], [4.252, 5.443, 23.561], [7.754, 1.455, 21.976], [7.712, 7.651, 19.578], [0.754, 5.442, 23.558], [9.503, 6.73, 23.933], [1.822, 10.492, 17.41], [4.253, 3.977, 22.172], [3.437, 0.025, 18.568], [9.503, 8.109, 22.464], [6.315, 8.628, 18.077], [4.256, 9.229, 22.169], [9.503, 1.479, 23.929], [8.246, 3.581, 17.258], [2.504, 8.109, 22.463], [4.764, 9.126, 19.223], [0.754, 0.194, 23.556], [8.212, 0.988, 18.009], [3.936, 6.139, 19.934], [10.205, 5.54, 19.207], [6.002, 9.537, 23.994], [5.745, 0.258, 19.85], [9.504, 4.289, 23.987], [2.379, 2.799, 20.273], [5.87, 6.991, 16.868], [2.154, 2.851, 13.964], [9.556, 9.62, 18.202], [6.004, 1.477, 23.927], [7.754, 3.977, 22.17], [6.0, 6.728, 23.935], [4.497, 7.576, 15.362], [5.59, 8.052, 13.003], [9.341, 2.625, 13.457], [2.099, 5.463, 19.809], [9.021, 9.754, 14.518], [5.533, 2.494, 17.505], [0.925, 8.674, 18.327], [0.958, 5.692, 16.25], [6.444, 2.775, 15.525], [7.797, 9.569, 12.727], [4.153, 6.388, 12.184], [9.485, 5.51, 17.214], [4.272, 2.019, 19.455], [2.191, 7.315, 15.37], [6.887, 8.294, 15.369], [3.126, 0.82, 14.514], [2.346, 9.531, 15.734], [6.124, 5.039, 16.418], [0.183, 8.182, 14.197], [3.131, 4.98, 14.854]]}, "structure_after_r2SCAN": {"cell_angstrom": [10.5, 10.5, 29.0], "elements": "Si Si O O O Si O Si Si O O Si O O Si O O O O O O Si O O Si Si Si Si O O O Si O O O O Si O Si O O O O O Si O O O Si O O Si O Si O O Si O O O Si O Si O O O O O Si O Si O Hf O Hf O O O O O O O O O Hf Hf Hf Hf O O O O O O O Hf Hf Hf O O O O O Hf Hf O O O O Hf O Hf O O O Hf O Hf Hf O Hf O O Hf O O O O Hf Hf Hf O Hf O O O O O Hf O Hf O O O O O Sm O Sm O O O Sm O Sm Sm Sm Sm O Sm O O O O", "tags": "11010011101110000100101101000010011000100000001101111100010111110011101111111111112121212122211211222122222122221212212212121221212111212111122211111111111111111111", "positions_angstrom": [[9.314, 5.86, 12.305], [6.719, 8.14, 9.06], [6.332, 1.3, 5.006], [3.061, 4.509, 12.222], [5.314, 8.679, 8.213], [4.929, 1.329, 5.86], [5.104, 1.722, 11.834], [8.176, 3.772, 10.344], [5.906, 8.698, 14.648], [9.841, 3.925, 6.733], [6.675, 3.546, 10.849], [7.327, 8.349, 12.133], [2.185, 5.068, 9.77], [1.359, 10.039, 5.252], [8.41, 9.022, 7.2], [3.289, 8.158, 5.433], [5.456, 6.79, 6.229], [8.924, 5.039, 10.949], [3.045, 9.826, 7.445], [9.927, 9.384, 6.771], [4.358, 6.39, 10.021], [8.284, 3.799, 7.194], [3.18, 2.617, 10.308], [0.401, 0.579, 13.116], [10.483, 0.13, 5.898], [1.121, 7.724, 12.69], [7.74, 1.018, 5.78], [6.879, 6.454, 6.924], [4.402, 2.863, 5.94], [0.426, 1.409, 6.768], [0.899, 3.28, 11.316], [3.821, 6.833, 6.212], [3.861, 0.31, 5.169], [7.356, 2.587, 13.189], [8.13, 6.974, 12.418], [8.003, 7.577, 6.595], [0.567, 2.962, 7.159], [3.082, 6.84, 7.69], [2.356, 3.918, 10.903], [7.867, 2.301, 6.767], [8.279, 9.181, 8.792], [9.19, 0.723, 5.026], [6.716, 6.516, 8.543], [3.444, 5.372, 5.585], [4.472, 10.071, 8.219], [1.948, 3.514, 6.585], [0.913, 3.3, 17.754], [4.24, 0.174, 9.733], [2.856, 9.693, 5.815], [10.747, 6.567, 11.972], [9.111, 2.442, 10.658], [3.411, 5.766, 8.902], [6.603, 8.215, 10.653], [0.172, 2.318, 10.197], [8.104, 3.951, 8.786], [0.556, 2.949, 8.777], [3.469, 4.04, 6.535], [5.463, 10.225, 14.702], [7.447, 10.14, 6.562], [2.674, 7.303, 13.001], [6.12, 2.968, 12.264], [2.805, 0.524, 11.934], [3.784, 3.783, 13.744], [9.371, 4.887, 13.553], [3.98, 4.497, 8.04], [5.157, 0.792, 7.393], [5.284, 4.271, 12.874], [0.655, 0.796, 10.426], [3.868, 1.262, 10.882], [7.414, 4.981, 6.499], [1.179, 0.086, 11.802], [1.141, 8.988, 11.651], [6.837, 3.918, 18.391], [3.174, 7.843, 20.252], [8.001, 0.98, 19.879], [5.054, 4.362, 19.214], [0.679, 0.704, 18.458], [4.749, 2.595, 14.48], [8.601, 9.563, 19.701], [9.223, 7.63, 17.716], [6.196, 7.633, 20.379], [9.848, 2.621, 20.274], [2.901, 9.376, 23.96], [4.655, 7.006, 18.121], [2.899, 2.692, 22.434], [1.268, 7.02, 19.742], [6.398, 7.941, 22.44], [9.993, 1.819, 16.951], [4.649, 6.538, 21.954], [6.791, 2.66, 20.106], [9.9, 9.372, 23.965], [8.149, 9.06, 22.147], [2.898, 1.316, 23.907], [10.006, 7.744, 20.344], [2.534, 1.645, 16.41], [4.651, 0.027, 23.532], [1.963, 3.651, 15.906], [1.019, 3.596, 19.726], [2.899, 6.566, 23.91], [1.149, 9.059, 22.144], [1.152, 6.538, 21.953], [10.514, 10.218, 16.341], [1.149, 3.809, 22.142], [6.399, 2.693, 22.435], [8.15, 0.025, 23.533], [2.897, 4.124, 23.961], [8.148, 6.54, 21.954], [10.625, 3.225, 15.411], [4.648, 1.288, 21.951], [8.15, 5.276, 23.533], [1.152, 1.288, 21.949], [9.9, 2.692, 22.434], [7.5, 5.871, 18.564], [6.401, 4.121, 23.964], [8.802, 1.397, 15.174], [4.649, 5.276, 23.535], [8.151, 1.288, 21.95], [8.108, 7.511, 19.574], [1.15, 5.275, 23.532], [9.9, 6.563, 23.907], [2.182, 10.359, 17.392], [4.65, 3.81, 22.146], [3.816, -0.156, 18.516], [9.9, 7.942, 22.438], [6.718, 8.492, 18.062], [4.652, 9.062, 22.143], [9.899, 1.312, 23.903], [8.59, 3.358, 17.352], [2.9, 7.942, 22.437], [5.155, 8.987, 19.207], [1.15, 0.027, 23.53], [8.606, 0.787, 17.964], [4.33, 6.019, 19.914], [10.573, 5.426, 19.194], [6.399, 9.37, 23.969], [6.154, 0.088, 19.834], [9.9, 4.122, 23.962], [2.725, 2.694, 20.282], [6.279, 6.884, 16.859], [2.388, 2.85, 13.963], [9.94, 9.487, 18.188], [6.4, 1.31, 23.902], [8.15, 3.81, 22.144], [6.397, 6.561, 23.91], [4.937, 7.563, 15.367], [5.925, 8.174, 13.039], [9.719, 2.652, 13.45], [2.496, 5.341, 19.771], [9.287, 9.644, 14.531], [5.85, 2.392, 17.527], [1.318, 8.517, 18.263], [1.371, 5.593, 16.361], [6.774, 2.59, 15.532], [8.144, 9.62, 12.545], [4.546, 6.404, 12.146], [9.777, 5.349, 17.134], [4.623, 1.869, 19.45], [2.559, 7.216, 15.385], [7.336, 8.284, 15.325], [3.41, 0.725, 14.429], [2.738, 9.454, 15.705], [6.556, 4.926, 16.412], [0.508, 8.077, 14.145], [3.456, 4.95, 14.845]]}, "notes_on_the_results": {"known_limit": "Where our DFT code holds a lanthanide's 4f shell in the core, it uses pslibrary's PAW files with an added f projector. That projector was set by agreement with VASP, so a repeat in VASP isn't wholly independent. "}, "run_times": ["melt and quench of 2 cells with the learned potential PET-MAD, 64 runs (164 atoms): 2,172 to 5,386 s each on 4 vCPUs (AMD EPYC, Intel Xeon).", "r²SCAN relaxation in our DFT code, 128 runs (164 atoms): 154 to 1,190 s each on 16 vCPUs (AMD EPYC, Intel Xeon).", "HSE06 single point in our DFT code, 4 runs (164 atoms): 457 to 624 s each on 16 vCPUs (AMD EPYC)."]}